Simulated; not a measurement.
{"formula": "Na2MgMn2O6", "space_group": "R-3", "property": "magnetic ordering temperature, exchange couplings and magnons", "method": {"name": "r²SCAN+U (U = 1.7 eV on Mn) fit to collinear orders' energies, with a classical Monte Carlo", "program": "The DFT code and UppASD 6.0.2", "known_error": "On oxides and fluorides with a U it was mostly too low, and came within a quarter of the measured ordering temperature for 7 of 9 in our first test but only 1 of 11 in a second, where it gave 0.1 to 2 times the measured one, and it was far too high for a ferromagnetic iodide."}, "notes": ["These values belong to the calculated collinear order, which may well not be the real one, and another order would have others.", "The couplings are from the energies of collinear orders, with the relaxed crystal held. 13 runs were made, in cells of up to 22 atoms. The k-meshes have 40 to 81 points.", "The model leaves out anisotropy, which can hold a collinear order against a small gain.", "The Curie–Weiss temperature is much rougher than an ordering temperature, and can have the wrong sign where couplings compete.", "A coupling's neighbours are the number of such pairs that an atom of its first site has, on average.", "With the same couplings, quantum spins S would have mean-field and Curie–Weiss temperatures (S + 1)/S times as large as these classical ones.", "With a U the couplings and magnons may still be too strong. Classical spins order too low, which can hide that in the temperature.", "The remaining notes are on the crystal's structure and ground state.", "In our tests on oxides, the gap in r²SCAN with a U missed measured ones by 0.5 eV on average, and was about as often too wide as too narrow.", "r²SCAN+U can choose the wrong magnetic order, or give one to a crystal that really has none."], "caution": "Some of these results are doubtful; see the notes after them.", "structure": {"cell": {"a": 5, "c": 16.612}, "sites": [["Na", "6c", 0, 0, 0.1657], ["Mg", "3a", 0, 0, 0], ["Mn", "6c", 0, 0, 0.3374], ["O", "18f", 0.0076, 0.3563, 0.9382]], "relaxed_in": "r²SCAN+U (U = 1.7 eV on Mn)", "starting_structure": "a calculated one, made by putting other elements into a structure from the Materials Project or the Crystallography Open Database and relaxing it with the learned potential PET-OMat"}, "values": {"curie_temperature_K": null, "mean_field_temperature_K": 68, "curie_weiss_temperature_K": 68, "model_keeps_the_order": false, "magnon_bandwidth_meV": null, "mean_spins_with_what_they_induce_μB": {"Mn": 3.0}, "chief_couplings": [{"pair": "Mn–Mn", "distance_Å": 2.89, "neighbours": 3, "J_meV": 5.14}, {"pair": "Mn–Mn", "distance_Å": 5.0, "neighbours": 6, "J_meV": 0.56}, {"pair": "Mn–Mn", "distance_Å": 5.4, "neighbours": 1, "J_meV": -0.03}, {"pair": "Mn–Mn", "distance_Å": 5.78, "neighbours": 3, "J_meV": -0.41}, {"pair": "Mn–Mn", "distance_Å": 6.24, "neighbours": 6, "J_meV": 0.0}, {"pair": "Mn–Mn", "distance_Å": 6.37, "neighbours": 3, "J_meV": 0.01}]}, "ground_state": {"method": "r²SCAN+U", "program": "dft", "energy_above_hull_meV_per_atom": 35, "magnetic_order": "ferromagnetic", "kind_of_order_is_decided_in_this_method": false}, "notes_on_the_results": {"notes": ["They are fitted to E = −Σ J e·e over pairs of unit vectors, so a positive J favours parallel spins. There are 6 couplings, out to 6.4 Å, which take in those of longer bonds. The fit misses the energies by 0.00 meV per spin, where those energies span 14 meV per spin.", "All of one atom's couplings add up to: Mn +17.5 meV.", "Cooled in UppASD, the model ends in another collinear order, 0.03 meV per spin below this order. That gain is 0.3% of the cooled state's energy. In that state the Mn–Mn pairs at 5.40 Å that are parallel in this order have a mean cosine of −1.00, and the Mn–Mn pairs at 6.37 Å that are parallel in this order have a mean cosine of −1.00.", "In a classical Monte Carlo (UppASD) the cooled state orders at 30 K, against 68 K in mean field. Since that state isn't the collinear order that was calculated, only the mean-field figure, which is nearly the same for both, is given as a value. In one direction its order has next to no stiffness, since its layers or chains are hardly coupled or since couplings cancel, and a lone layer or chain of such spins never quite orders. So the Monte Carlo's figure is only an estimate: the temperature at which the order spreads across the finite sample that was simulated, or across one of its layers. Whether and where the real crystal orders would depend on its anisotropy and on quantum fluctuations, which are left out.", "The remaining notes are on the crystal's structure and ground state.", "The crystal lies 35 meV per atom above another structure of this formula, one built by analogy with a form of Na₂MgPt₂O₆, in space group C2/m.", "The magnetic order is undecided, since the lowest states are too close to rank with confidence.", "The gap depends on the order: in r²SCAN+U and on the same k-points, another state, with opposed spins and no net moment, has a gap that is 0.06 eV wider."]}, "run_times": {"this_property": ["r²SCAN+U single point, 6 runs (spin-polarised): from 10 s to 22 s (both of those: 22 atoms, 49 k-points) on 4 vCPUs (Intel Xeon), summing to 86 s.", "r²SCAN+U single point, 7 runs (22 atoms, spin-polarised): from 4 s (40 k-points) to 19 s (48 k-points) on 16 vCPUs, summing to 92 s.", "UppASD, classical Heisenberg Monte Carlo temperature scan with the model's ground state (2 spins and 22 couplings per cell, supercells of some thousands of spins): 53 s on 16 vCPUs (AMD EPYC).", "Together these used 44 vCPU-minutes."]}}